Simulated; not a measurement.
{"formula": "MgCdTe2", "space_group": "P3m1", "property": "Seebeck coefficient against doping and temperature", "of": {"carriers": "holes"}, "method": {"name": "Boltzmann equation at a constant relaxation time, on r²SCAN's bands with spin–orbit coupling and without rVV10", "program": "The DFT code and BoltzTraP2 26.3.1"}, "notes": ["BoltzTraP2 interpolated the bands from 96 k-points that symmetry leaves distinct, and misses further points near the edges by about 1 meV.", "Each mass is that of one parabolic band with as many holes and the same conductivity or Seebeck coefficient.", "The values without an axis are for grains of all orientations side by side.", "While one sign of carrier conducts, the coefficient depends on how the relaxation time changes with energy, and not on its length. The second set of values has scattering in proportion to the density of states, which in doped crystals missed measurements by more, nearly always falling short, and sometimes had the wrong sign.", "Doping only moves the Fermi level in the static crystal's bands, which is crude at 10²¹ per cm³. Phonon drag and polarons are left out, and whether the crystal can be so doped or so heated isn't calculated.", "The remaining notes are on the crystal's structure and ground state.", "The gap in r²SCAN+rVV10 is typically 20 to 30% too narrow, by our tests.", "With spin–orbit coupling a gap in r²SCAN+rVV10 is usually too narrow, so it needn't be nearer the real one than the gap without."], "caution": "Some of these results are doubtful; see the notes after them.", "values": {"net_doping_per_cm3": [1e+18, 1e+19, 1e+20, 1e+21], "seebeck_coefficient_microvolt_per_K": {"300 K": [436, 249, 120, 33], "600 K": [573, 378, 203, 66], "900 K": [642, 445, 256, 96]}, "seebeck_coefficient_with_scattering_by_density_of_states_microvolt_per_K": {"300 K": [346, 161, 48, 18], "600 K": [472, 278, 120, 37], "900 K": [550, 354, 176, 54]}, "seebeck_coefficient_by_axis_microvolt_per_K": {"a": {"300 K": [429, 242, 114, 33], "600 K": [565, 370, 198, 65], "900 K": [636, 439, 252, 95]}, "c": {"300 K": [494, 306, 153, 36], "600 K": [614, 417, 227, 71], "900 K": [666, 468, 273, 101]}}, "conductivity_over_relaxation_time_1e18_per_ohm_m_s": {"300 K": [0.046, 0.44, 3.4, 27], "600 K": [0.036, 0.35, 3.2, 27], "900 K": [0.032, 0.31, 3.0, 26]}, "conductivity_over_relaxation_time_by_axis_1e18_per_ohm_m_s": {"a": {"300 K": [0.062, 0.58, 4.2, 32], "600 K": [0.045, 0.44, 4.0, 31], "900 K": [0.038, 0.38, 3.6, 30]}, "c": {"300 K": [0.015, 0.15, 1.7, 18], "600 K": [0.017, 0.17, 1.8, 17], "900 K": [0.018, 0.18, 1.8, 17]}}, "undoped_seebeck_coefficient_microvolt_per_K": {"900 K": -627}, "undoped_seebeck_coefficient_with_scattering_by_density_of_states_microvolt_per_K": {"900 K": -917}, "undoped_seebeck_coefficient_by_axis_microvolt_per_K": {"a": {"900 K": -589}, "c": {"900 K": -734}}, "undoped_conductivity_over_relaxation_time_1e18_per_ohm_m_s": {"900 K": 0.00015}, "undoped_conductivity_over_relaxation_time_by_axis_1e18_per_ohm_m_s": {"a": {"900 K": 0.00017}, "c": {"900 K": 0.00012}}, "undoped_carriers_of_each_sign_per_cm3": {"900 K": 830000000000000.0}, "fermi_level_below_the_valence_band_top_eV": {"300 K": [-0.06, 0.0, 0.09, 0.32], "600 K": [-0.2, -0.08, 0.06, 0.31], "900 K": [-0.37, -0.19, 0.0, 0.3]}, "conductivity_mass_in_electron_masses": {"300 K": [0.61, 0.64, 0.83, 1.0], "600 K": [0.79, 0.8, 0.87, 1.1], "900 K": [0.89, 0.9, 0.93, 1.1]}, "seebeck_mass_in_electron_masses": {"300 K": [0.64, 0.67, 0.97, 1.1], "600 K": [0.93, 0.94, 1.1, 1.1], "900 K": [1.1, 1.1, 1.1, 1.1]}, "highest_power_factor_over_relaxation_time_1e10_W_per_m_K2_s": {"300 K": 5.8, "600 K": 16, "900 K": 27}, "doping_at_that_power_factor_per_cm3": {"300 K": 3e+20, "600 K": 3e+20, "900 K": 4e+20}, "seebeck_coefficient_at_that_power_factor_microvolt_per_K": {"300 K": 85, "600 K": 130, "900 K": 147}, "with_a_coefficient_of_at_least_100_microvolt_per_K": {"highest_power_factor_over_relaxation_time_1e10_W_per_m_K2_s": {"300 K": 5.6}, "doping_at_that_power_factor_per_cm3": {"300 K": 2e+20}, "seebeck_coefficient_at_that_power_factor_microvolt_per_K": {"300 K": 100}}, "gap_of_these_bands_eV": 1.64}, "structure": {"cell": {"a": 4.584, "c": 7.483}, "sites": [["Mg", "1a", 0, 0, 0], ["Cd", "1b", "1/3", "2/3", 0.4951], ["Te", "1a", 0, 0, 0.6266], ["Te", "1b", "1/3", "2/3", 0.1175]], "relaxed_in": "r²SCAN+rVV10", "starting_structure": "a calculated one from the Alexandria database"}, "ground_state": {"method": "r²SCAN+rVV10", "program": "dft", "energy_above_hull_meV_per_atom": 4, "magnetic_order": "none"}, "notes_on_the_results": {"notes": ["The bands have a gap of 1.64 eV, against a gap of 1.89 eV without spin–orbit coupling.", "Within 0.3 eV of their top, the valence bands have maxima at Γ (one valley) and at Γ (one valley, 0.10 eV lower).", "The undoped values hang on the gap, and the coefficient above all on the assumption that electrons and holes have the same relaxation time. At 900 K they hold only for a perfect crystal, since a real one's defects can outnumber so few carriers. At 900 K the coefficient can be tens of μV/K off, since the sums count no state over 18 kT from the Fermi level. At 300 and 600 K the gap is too wide for the sums to give them.", "The highest power factor is sought among the dopings of 10¹⁷ to 10²¹ per cm³ that give the coefficient the carriers' own sign, and leave the Fermi level within 0.5 eV of the gap. At 300 K its coefficient is under 100 μV/K in size, so the carriers' own conduction of heat would leave a poor thermoelectric."], "on_the_method": {"known_error": "In our only tests with gaps over 1 eV in r²SCAN, on three oxides and TiCoSb, whose gaps reach 2.2 eV, it fell short of all 14 measured coefficients, typically by a third."}}, "run_times": {"this_property": ["r²SCAN single point, 2 runs (4 atoms): 5 s (75 k-points) and 7 s (320 k-points) on 4 vCPUs (AMD EPYC).", "r²SCAN single point with band energies, 2 runs (4 atoms, 75 k-points): 5 s (bands at 7 k-points) and 9 s (bands at 68 k-points) on 4 vCPUs (AMD EPYC).", "r²SCAN+SOC single point with band energies, 4 runs (4 atoms, 75 k-points): from 11 s (bands at 9 k-points) to 26 s (bands at 47 k-points) on 4 vCPUs (AMD EPYC), summing to 72 s.", "BoltzTraP2, band interpolation and Boltzmann transport (4 atoms, 12 bands, 96 irreducible k-points): 14 s on 4 vCPUs (Intel Xeon).", "BoltzTraP2, band interpolation and search for valleys (4 atoms, 12 bands, 96 irreducible k-points): 11 s on 4 vCPUs (Intel Xeon).", "Together these used 8.2 vCPU-minutes."]}}